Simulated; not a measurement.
{"formula": "Li2AgVCl6", "space_group": "R3", "property": "refractive index and optical absorption", "method": {"name": "r²SCAN+U by independent particles, moved to HSE06's gap, without excitons, local fields, phonons or spin–orbit coupling", "program": "dft", "known_error": "We have no test on magnets, and in our tests on 54 other crystals with direct gaps over 1.2 eV, it missed the refractive index measured below the gap by 3% on average."}, "notes": ["The onsets share the error of HSE06's gap. In our tests on 44 magnetic insulators of 3d metals, HSE06 missed the measured gap, mostly an edge of absorption, by 0.7 eV on average, and was usually too wide.", "The remaining notes are on the crystal's structure and ground state.", "In our tests on five chlorides and bromides, the gap in r²SCAN with a U was up to 1.5 eV too narrow.", "r²SCAN+U can choose the wrong magnetic order, or give one to a crystal that really has none."], "caution": "Some of these results are doubtful; see the notes after them.", "structure": {"cell": {"a": 6.381, "c": 17.503}, "sites": [["Li", "3a", 0, 0, 0], ["Li", "3a", 0, 0, 0.4853], ["Ag", "3a", 0, 0, 0.194], ["V", "3a", 0, 0, 0.6789], ["Cl", "9b", 0.0077, 0.3215, 0.7519], ["Cl", "9b", 0.0225, 0.7135, 0.5944]], "relaxed_in": "r²SCAN+U (U = 1 eV on V)", "starting_structure": "a calculated one from the Alexandria database"}, "values": {"refractive_index_at_long_wavelengths": 1.89, "electronic_permittivity": 3.56, "refractive_index_at_589_nm": 1.95, "refractive_index_at_589_nm_by_polarisation": {"across c": 1.95, "along c": 1.96}, "birefringence_at_long_wavelengths": 0.008, "birefringence_at_589_nm": 0.015, "abbe_number": null, "onset_of_direct_absorption_at_1_per_μm_eV": 2.67, "onset_above_band_gap_eV": 0.03, "onset_of_direct_absorption_at_10_per_μm_eV": 4.34, "direct_absorption_at_589_nm_per_μm": 0, "efficiency_of_an_ideal_solar_cell_0.5_μm_thick_by_direct_absorption_percent": 7.7}, "ground_state": {"method": "r²SCAN+U", "program": "dft", "energy_above_hull_meV_per_atom": 18, "magnetic_order": "ferromagnetic", "kind_of_order_is_decided_in_this_method": false}, "notes_on_the_results": {"notes": ["Those differ slightly, which adds to the error of any difference between the runs, and can by itself fail a check.", "Every transition is moved up by 1.41 eV, which makes the least direct gap 2.64 eV, as in HSE06. That is also its band gap.", "The transition across r²SCAN+U's least direct gap, at Γ, is weak: its Kane energy 2|p|²/m is 0.06 eV, as a mean over polarisations (0.09 across c and 0.00 along c). That is summed over the 2 transitions within about 0.03 eV of the lowest. No transition at that point up to 3.0 eV higher has a mean Kane energy of 1 eV.", "Some polarisation reaches 1 per μm at 2.66 eV, and at 2.74 eV all of them do, a spread of 0.08 eV. By axis, it is first reached at 2.66 eV across c and 2.74 eV along c.", "Up to 10 eV, the mean ε₂, smoothed by 0.1 eV, has 5 peaks, of which the lowest in energy and the most prominent are 0.59 at 2.9 eV, 2.0 at 4.5 eV, 2.4 at 5.6 eV and 2.3 at 9.1 eV.", "The mean index rises by 0.0862 from 656 to 486 nm, for an Abbe number of 11.1, which doesn't count, since the crystal absorbs at or near those wavelengths.", "Sunlight (AM1.5G) offers 4.6 mA/cm² above the band gap of 2.64 eV, of which a film 500 nm thick on a mirror, with no reflection at its front, absorbs 3.6. With only the radiative loss of a perfect absorber with that gap, a film's efficiency would be 7.7%. That is as uncertain as the absorption near the edge.", "The shift exceeds the gap that it corrects, so the strength of the absorption near the edge is uncertain. Where that absorption is strong, the index is uncertain too, even at long wavelengths. In a magnet one shift for all transitions is crude, and those within an ion's own shell, which colour many such crystals, are missing.", "The remaining notes are on the crystal's structure and ground state.", "The magnetic order is undecided, since the lowest states are too close to rank with confidence.", "The gap depends on the order: in r²SCAN+U and on the same k-points, another state, with opposed spins and no net moment, has a gap that is 0.12 eV wider."]}, "run_times": {"this_property": ["HSE06 single point with band energies (10 atoms, 50 k-points, bands at 2 k-points, spin-polarised): 2.1 min on 16 vCPUs (Intel Xeon).", "PBEsol+U single point (10 atoms, 16 k-points, spin-polarised): 10 s on 4 vCPUs (Intel Xeon).", "PBEsol+U search for the lowest filling of the orbitals (10 atoms, 16 k-points, spin-polarised, light settings): 30 s on 4 vCPUs (Intel Xeon).", "PBEsol+U single point (10 atoms, 16 k-points, spin-polarised): 10 s on 4 vCPUs (Intel Xeon).", "HSE06 single point with band energies (10 atoms, 50 k-points, bands at 2 k-points, spin-polarised): 59 s on 16 vCPUs (Intel Xeon).", "r²SCAN+U single point with independent-particle optics (10 atoms, 6×6×6 k-mesh, 86 bands, k·p interpolation between the k-points, spin-polarised): 51 s on 16 vCPUs (Intel Xeon).", "r²SCAN+U single point with independent-particle optics (10 atoms, 6×6×6 k-mesh, 1 k-point for the optics, 20 empty bands, spin-polarised): 37 s on 16 vCPUs (Intel Xeon).", "Together these used 76 vCPU-minutes."]}}